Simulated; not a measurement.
{"formula": "CsNa2P", "space_group": "Pmmn", "property": "spin–orbit splittings at the band edges", "method": {"name": "r²SCAN with spin–orbit coupling", "program": "dft", "known_error": "In our tests on 11 semiconductors with no atom heavier than tellurium, r²SCAN's split-off energies were typically 5% under the measured ones (in Carrier and Wei, arXiv:cond-mat/0403409), while its gaps are usually too narrow, and its spin splittings have had only one test against measurement (Sakano et al., arXiv:1205.3005)."}, "notes": ["The bands, and so the gap, were made self-consistent with spin–orbit coupling, with no atom moved.", "The crystal has an inversion, which with time reversal keeps every level twofold, so no band's spins are split.", "Coordinates of k are in the reciprocal axes of the conventional cell."], "caution": "The crystal's structure or ground state is in some doubt; see the notes after the results.", "structure": {"origin_choice": 2, "cell": {"a": 4.947, "b": 6.923, "c": 7.295}, "sites": [["Cs", "2a", 0.25, 0.25, 0.0732], ["Na", "4e", 0.25, 0.0366, 0.6045], ["P", "2b", 0.25, 0.75, 0.3142]], "relaxed_in": "r²SCAN+rVV10", "starting_structure": "a calculated one from the Alexandria database"}, "values": {"r²SCAN_gap_without_the_coupling_eV": 0.8, "r²SCAN_gap_with_the_coupling_eV": 0.8, "valence_top_at": "zone-boundary point k = (0, 0, 0.5)", "conduction_bottom_at": "Γ", "valence_spin_splitting_meV": 0, "valence_spin_splitting_coefficient_α_eV_Å": 0, "conduction_spin_splitting_meV": 0, "conduction_spin_splitting_coefficient_α_eV_Å": 0}, "ground_state": {"method": "r²SCAN+rVV10", "program": "dft", "energy_above_hull_meV_per_atom": 4, "magnetic_order": "none"}, "notes_on_the_results": {"notes": ["Without the coupling, neither edge is a threefold level that lies clear of the other bands, so no split-off energy is given.", "The remaining notes are on the crystal's structure and ground state.", "At its size, the gap in r²SCAN+rVV10 is typically 20 to 40% too narrow, by our tests, and can be under half the real one."]}, "run_times": {"this_property": ["r²SCAN single point, 2 runs (8 atoms): 4 s (48 k-points) and 7 s (160 k-points) on 4 vCPUs (AMD EPYC).", "r²SCAN single point with band energies (8 atoms, 90 k-points, bands at 116 k-points): 9 s on 16 vCPUs (Intel Xeon).", "r²SCAN single point with band energies (8 atoms, 90 k-points, bands at 15 k-points): 8 s on 4 vCPUs (Intel Xeon).", "r²SCAN+SOC single point with band energies (8 atoms, 72 k-points, with a search for the band edges over many further k-points): 5 s on 16 vCPUs (AMD EPYC).", "Together these used 5.0 vCPU-minutes."]}}